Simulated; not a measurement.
{"formula": "Zr6PtZn", "space_group": "I4/mmm", "property": "electric field gradients and quadrupole couplings", "method": {"name": "r²SCAN", "program": "dft", "known_error": "These runs use's own PAW data, which differ from the ground state's."}, "notes": ["The gradients are for atoms at rest. Vzz is the tensor's principal value of largest size. A coupling is the size of eQVzz/h, for the isotope's tabulated quadrupole moment Q (Stone, IAEA, INDC(NDS)-0833, 2021). A site's number counts its element's sites in the structure's order.", "Spin–orbit coupling is left out, which can move the gradients at and beside Pt. In our tests it moved some heavy elements' by next to nothing, and Bi's in Bi₂Se₃ by over half.", "We haven't compared a gradient at Pt with measurement, so the known error doesn't cover it."], "caution": "Some of these results are doubtful; see the notes after them.", "values": {"sites": {"Zr1": {"Vzz_1e21_V_per_m2": -2.7, "asymmetry": 0.0, "isotope": "91Zr", "quadrupole_coupling_size_MHz": 11.5, "highest_NQR_line_MHz": 3.45}, "Zr2": {"Vzz_1e21_V_per_m2": -1.57, "asymmetry": 0.89, "isotope": "91Zr", "quadrupole_coupling_size_MHz": 6.69, "highest_NQR_line_MHz": 1.8}, "Pt": {"Vzz_1e21_V_per_m2": -6.16, "asymmetry": 0.0, "Vzz_axis": "along c"}, "Zn": {"Vzz_1e21_V_per_m2": -4.92, "asymmetry": 0.0, "isotope": "67Zn", "quadrupole_coupling_size_MHz": 14.5, "highest_NQR_line_MHz": 4.35}}}, "structure": {"cell": {"a": 4.521, "c": 16.362}, "sites": [["Zr", "4e", 0, 0, 0.2509], ["Zr", "8g", 0, 0.5, 0.1123], ["Pt", "2a", 0, 0, 0], ["Zn", "2b", 0, 0, 0.5]], "relaxed_in": "r²SCAN", "starting_structure": "a calculated one from the Alexandria database"}, "ground_state": {"method": "r²SCAN", "program": "dft", "energy_above_hull_meV_per_atom": 57, "magnetic_order": "none"}, "notes_on_the_results": {"notes": ["By Löwdin's projections in the DFT code, Pt's d orbitals hold 8.98 electrons, and dxy + dx²−y² − (dxz + dyz)/2 − dz² is +0.03, with z along the axis of Vzz. These counts move charge from anions to cations, so they compare only between sites with like neighbours, and to about 0.03 electron. A positive imbalance makes Vzz more positive, but uneven p orbitals, which aren't counted, often outweigh it.", "The gradient at Pt is what is left of large parts that cancel.", "At Zr1, Zr2 and Zn, a coarser mesh of k-points may change the gradient by up to a quarter, or by 0.04 × 10²¹ V/m² where it is small.", "Where the asymmetry is near 1, Vzz's sign and axis say little."]}, "run_times": {"this_property": ["r²SCAN single point with electric field gradients (8 atoms, 2,352 k-points): 66 s on 4 vCPUs (Intel Xeon).", "r²SCAN single point with electric field gradients on a coarser k-mesh as a check (8 atoms, 1,125 k-points): 58 s on 4 vCPUs (Intel Xeon).", "r²SCAN single point (8 atoms, 512 k-points): 15 s on 4 vCPUs (AMD EPYC).", "Together these used 9.3 vCPU-minutes."]}}